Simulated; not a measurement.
{"property": "adsorption energy", "adsorbate": "CF4", "adsorbate_name": "carbon tetrafluoride", "adsorbate_formula": "CF4", "surface": "bare Cu₂O(111)", "series": ["Adsorption of the fluoromethanes on bare Cu₂O(111), changing the number of F", "Adsorption of the fluorocarbons on bare Cu₂O(111), changing the carbon frame", "Adsorption of compounds of C on bare Cu₂O(111), changing the ligands", "Adsorption of the compounds MF4 on bare Cu₂O(111), changing the central atom M", "Adsorption of CF4 on bare oxides, changing the oxide"], "definition": "The energy of the slab with one adsorbate, less those of the relaxed clean slab and the free adsorbate, so that a negative one means binding. It has no zero-point, thermal or spin–orbit term.", "method": "Plane-wave PAW DFT, with a dipole correction and Gaussian smearing of 0.01 eV, extrapolated to none. r²SCAN+rVV10 relaxed the slabs at a cutoff of 570 eV with the Γ point. rev-vdW-DF2, RPBE-D3, HSE06-D3 and ωB97M-V are self-consistent single points on those structures, at 510 eV (570 for ωB97M-V). D3 is the dftd3 library's, with zero damping for RPBE and Becke–Johnson damping for HSE06. The free adsorbate is in a box, at Γ. The DFT code's cutoffs are the middle of a smooth edge, and its single points have its search for lower electronic states. The slab's runs have no spin, and that with the adsorbate was tested for a magnetic state.", "slab": "The slab was cut from the bulk crystal, with 4 trilayers, of which the lowest 2 are held. Its back is bare and relaxed. Its cell has 32 O and 64 Cu, and one adsorbate on one side, which is 0.81 per nm².", "search": "The learned potential PET-MAD with D3 and another learned potential proposed poses from 208 starts and 48 further moves. DFT took a few steps in 10 trials, and went on to relax 4. The search was for the whole molecule, and didn't look for its reactions, whose products may lie much lower. Starts were put in contact, so a barrier may lie between the gas and a structure here.", "known_errors": "Against 25 measured energies of small molecules on bare MgO, TiO₂ and ZnO, r²SCAN+rVV10 passed our check. It missed them by 0.12 eV on average (20% of their mean), always binding too strongly, and changes between like cases by 0.08 eV (23%). The other methods' errors in the energies were 9% in rev-vdW-DF2, 17% in RPBE-D3, 24% in HSE06-D3 and 19% in ωB97M-V. None of those adsorbates had F, so this case counts as unchecked. In 76 adsorptions of molecules on silicon and, less often, its oxide and nitride, mostly weak ones, the mean differences from our values corrected to CCSD(T) were 8% (0.05 eV) for r²SCAN+rVV10, 10% for rev-vdW-DF2, 12% for ωB97M-V, 15% for RPBE-D3 and 17% for HSE06-D3. In 70 random cases, two searches that were at least as thorough as this one differed by over 0.05 eV in five (by up to 1.2 eV, or about 50%), and in a sixth only one of them found a minimum with the molecule whole. So a lower structure is missed in a few per cent or more. In 25 cases, 1.3 to 2 times the area moved the energy by 0.02 eV on average (1%), and 0.19 at most. In 27 cases on nine crystalline faces, a slab half as thick again moved it by 0.01 eV on average (1%) and 0.08 at most, but on rutile TiO₂(110) the thickness moved it by up to 0.3 eV (12%).", "notes": ["This is the stoichiometric face, whose singly bonded Cu have sunk sideways, 1.6 Å from their sites, and move easily. A face without them may be more stable, and wasn't tried.", "The energies here count from a higher, metastable form."], "adsorption_energy_eV": {"r²SCAN+rVV10": -0.28, "rev-vdW-DF2": -0.14, "RPBE-D3": -0.16, "HSE06-D3": -0.19, "ωB97M-V": -0.24}, "agreement": "The 5 functionals agree on the sign. They span 0.14 eV, or 50% of r²SCAN+rVV10's value.", "in_r²SCAN+rVV10": {"geometry": {"about": "A bond here is a distance within 0.4 Å of the sum of two covalent radii, or 0.3 Å with H.", "binding": "No atom of it is within bonding distance of the surface, and it has no ordinary hydrogen bond.", "pair_that_comes_nearest_to_a_bond_ang": {"adsorbate F to surface Cu": 2.9}, "height_of_its_lowest_F_over_the_outermost_O_ang": 1.28, "its_most_changed_bonds_free_and_adsorbed_ang": {"C–F": [[1.324, 1.334], [1.324, 1.318], [1.324, 1.321], [1.324, 1.325]]}, "largest_move_in_the_slab_but_for_H_ang": {"Cu": 0.07}, "shortest_distance_to_its_periodic_images_ang": 9.85}, "parts_of_the_energy_eV": {"straining_the_slab": 0.0, "straining_the_adsorbate": 0.0, "joining_the_two_in_those_shapes": -0.28}, "rVV10's_term_within_the_whole_eV": -0.19, "bader_charges_e": {"net_on_the_adsorbate's_atoms": -0.04}, "dipole_of_the_free_adsorbate_debye": 0.0, "shift_of_the_vacuum_level_on_adsorption_eV": -0.14, "vibrations": {"about": "Harmonic and unscaled. The slab is fixed. Modes against the surface are rough, and those under 100 cm⁻¹ aren't listed.", "free_per_cm": [1242, 1238, 1238, 901, 623, 623, 623, 429, 429], "adsorbed_per_cm": [1252, 1228, 1190, 897, 621, 619, 619, 428, 427], "change_of_zero_point_energy_on_adsorption_eV": 0.01}, "structure": {"about": "In Å, from the slab's nearest atom, with z along the outward normal.", "cell_ang": [[11.965, 0.0, 0.0], [-5.982, 10.362, 0.0], [0.0, 0.0, 26.0]], "adsorbate": ["C 0.06 0.97 3.52", "F 1.18 1.63 3.28", "F -0.79 1.18 2.52", "F 0.32 -0.33 3.60", "F -0.47 1.38 4.65"], "nearest_atoms_of_the_slab": ["Cu 0.00 0.00 0.00", "Cu 1.04 3.37 0.61", "Cu -1.94 3.48 0.55", "Cu 2.57 0.62 0.54", "O -0.43 4.20 1.23", "Cu -3.42 0.67 0.54", "O -3.15 -0.98 1.24", "O 2.79 -1.03 1.24", "Cu 1.33 -1.87 0.62", "O 2.54 2.42 0.14", "Cu -1.68 -1.76 0.56", "O -0.33 1.44 -1.21", "O -3.43 2.47 0.15"]}}, "orbital_levels_from_the_vacuum_eV": {"about": "A thin slab's edges differ from a thick crystal's, and may be those of either face. An empty level within 1.2 eV of the vacuum is left out.", "r²SCAN+rVV10": {"clean_slab_over_the_whole_zone": {"highest_filled": -5.16, "lowest_empty": -4.29}, "free_adsorbate": {"highest_filled": -10.92}, "with_the_adsorbate_on_the_mesh": {"highest_filled": -5.04, "lowest_empty": -4.15, "shares_of_those_on_the_adsorbate": [0.0, 0.0]}}, "HSE06": {"clean_slab_over_the_whole_zone": {"highest_filled": -5.8, "lowest_empty": -3.76}, "free_adsorbate": {"highest_filled": -12.25}, "with_the_adsorbate_on_the_mesh": {"highest_filled": -5.69, "lowest_empty": -3.64, "shares_of_those_on_the_adsorbate": [0.0, 0.0]}}}, "runs_below": "They are those on the slab with its adsorbate, and any that ran out of memory. The references' had like inputs, and are left out with their warnings. The first steps were stopped after six on purpose, which the DFT code can call a failure.", "run_times": ["relaxations with a learned potential, and not DFT (101 atoms): 23 s on one shared H100.", "search for poses with the learned potential PET-MAD-S 1.6.0 and D3 (101 atoms): 1,151 s on 16 vCPUs (AMD EPYC).", "r²SCAN+rVV10 first steps from several poses in the DFT code, 3 runs (101 atoms): 147 to 1,037 s each on 8 vCPUs (AMD EPYC, Intel Xeon).", "r²SCAN+rVV10 relaxation, 4 runs (101 atoms): 32 to 157 s each on 8 vCPUs (AMD EPYC, Intel Xeon).", "r²SCAN+rVV10 forces at displaced structures, for vibrations, in the DFT code (101 atoms): 1,957 s on 8 vCPUs (Intel Xeon).", "r²SCAN+rVV10 single point, 2 runs (101 atoms): 336 to 545 s each on 8 vCPUs (AMD EPYC).", "rev-vdW-DF2 and RPBE single points (101 atoms): 68 s on 8 vCPUs (AMD EPYC).", "HSE06 single point (101 atoms): 813 s on 8 vCPUs (AMD EPYC).", "ωB97M-V single point (101 atoms): 2,408 s on 8 vCPUs (AMD EPYC)."]}